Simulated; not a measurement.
{"formula": "Ta4SiTe4", "space_group": "Pbam", "property": "pair of antisites", "of": {"defect": "two of Si, Ta and Te on each other's sites", "charge": 0}, "method": {"name": "r²SCAN+rVV10 supercell, relaxed in a fixed cell", "program": "dft", "known_error": "It wasn't checked against measurement; in our tests larger cells changed it by up to 0.52 eV, and may change it by more where the two atoms aren't neighbours or leave their sites."}, "notes": ["An element's sites are numbered in the order in which the structure lists them.", "The values leave out spin–orbit coupling.", "The remaining notes are on the crystal's structure and ground state.", "The ground state's band edges weren't searched for again with spin–orbit coupling, so its gap with that may be too wide. The ground state's two gaps alone don't show whether spin–orbit coupling has inverted the bands."], "caution": "The crystal's structure or ground state is in some doubt; see the notes after the results.", "values": {"energy_to_exchange_two_nearby_atoms_eV": null}, "structure": {"cell": {"a": 10.658, "b": 18.458, "c": 4.791}, "sites": [["Ta", "4g", 0.0616, 0.1185, 0], ["Ta", "4g", 0.2064, 0.9654, 0], ["Ta", "4h", 0.1024, 0.8915, 0.5], ["Ta", "4h", 0.189, 0.0595, 0.5], ["Si", "4e", 0, 0, 0.25], ["Te", "4g", 0.1715, 0.6028, 0], ["Te", "4g", 0.1761, 0.8127, 0], ["Te", "4h", 0.1037, 0.2059, 0.5], ["Te", "4h", 0.1437, 0.4385, 0.5]], "relaxed_in": "r²SCAN+rVV10", "starting_structure": "a measured one from the Crystallography Open Database"}, "ground_state": {"method": "r²SCAN+rVV10", "program": "dft", "energy_above_hull_meV_per_atom": 0, "magnetic_order": "none"}, "notes_on_the_results": {"notes": ["Its energy isn't settled. Of the 41 atoms over 5.2 Å away, it moves 31 by more than the 0.5 Å that is allowed. The largest such move is Te's 1.33 Å, so the supercell may be too small for it, or the crystal unstable. In a supercell of 72 atoms that repeats every 9.6 Å, the calculation gave 4.80 eV for the exchange of Ta4–Te2 (5.14 Å). A lone swap's energy in this crystal may be very different, so nothing here counts as a value. A learned potential (PET-OMat) gave DFT its first guess. Ta2–Te4 (2.92 Å), Ta1–Te1 (2.86 Å), Ta3–Te4 (2.84 Å), Ta1–Te2 (2.83 Å), Ta3–Te3 (2.84 Å), Ta3–Te2 (2.91 Å), Ta2–Te1 (2.85 Å), Ta4–Te1 (2.93 Å), Ta4–Te4 (2.86 Å), Ta1–Te3 (2.92 Å) and Ta2–Te2 (2.84 Å) don't count, since on relaxing one of the two atoms goes back to its own site. But the exchange of Ta2–Te4 (2.92 Å) then leaves another defect, with an atom of Ta 3.1 Å from the nearest Ta site. That takes only about 3.7 eV, on the relaxation's k-points and with no further check, so the crystal may disorder more easily than its swap suggests.", "The remaining notes are on the crystal's structure and ground state.", "The ground state's bands, in r²SCAN+rVV10, touch or overlap only slightly, and that functional can close a real gap."]}, "run_times": {"this_property": ["The learned potential PET-OMat, relaxations of a supercell with an antisite pair, 2 runs (72 atoms): 2.7 min (24 defect positions) and 2.8 min (27 defect positions) on 16 vCPUs (AMD EPYC).", "r²SCAN+rVV10 relaxation in a fixed cell, 25 runs (72 atoms, 8 k-points): from 79 s (9 steps) to 5.0 min (23 steps) on 16 vCPUs (AMD EPYC), summing to 72 min.", "r²SCAN+rVV10 single point, 46 runs: from 14 s (36 atoms, 16 k-points) to 7.6 min (72 atoms, 72 k-points, spin-polarised) on 16 vCPUs, summing to 94 min.", "Together these used 46 vCPU-hours.", "Its runs, timed or not, include those on the perfect crystal."]}}